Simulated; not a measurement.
{"formula": "Nb12In3Si", "space_group": "Pmmm", "property": "optical response and colour of a metal", "method": {"name": "r²SCAN", "program": "dft", "known_error": "In our tests on 21 metals, its reflectance near 633 nm missed the measured one by 4 percentage points in the median, but by 19 to 28 in copper, TiN and AuAl₂, and in an earlier test by 38 in VN."}, "notes": ["The spectrum is that of independent particles, without local fields or spin–orbit coupling. The free electrons' damping isn't calculated, but taken as 0.1 eV. The transitions between bands are smeared by 0.1 eV, and their lifetimes, which would smooth peaks and dips, are left out.", "A reflectance is a flat surface's at normal incidence, and the colour is that of its mirror reflection in daylight. They and ε are means over polarisations. The film is free-standing and has that mean ε, and the sunlight is AM1.5G. The sphere is far smaller than the wavelength, and a value for a range is a mean over photon energy.", "The lowest plasmon is taken as the first energy at which ε₁ rises through zero with an ε₂ under 2, or under 5 if that zero is sharp. The strongest peak of energy loss can lie far higher. Over 8 eV ε₁ often grazes zero, so the plasmon can be many eV wide, and another zero could have counted. Its energy hasn't been tested against measurement."], "values": {"unscreened_plasma_energy_of_free_electrons_eV": 3.06, "least_unscreened_plasma_energy_over_polarisations_eV": 2.88, "polarisation_of_plasmon_and_onset": "none, as they are those of the mean ε", "lowest_plasmon_eV": 18.92, "interband_onset_eV": null, "reflectance_percent": {"450 nm": 55, "550 nm": 56, "633 nm": 58, "650 nm": 58}, "permittivity_at_633_nm": {"ε1": -0.24, "ε2": 26}, "interband_ε2": {"0.5 eV": 118, "0.75 eV": 59, "1 eV": 33, "1.25 eV": 33, "1.5 eV": 31, "2 eV": 26, "3 eV": 21, "5 eV": 10}, "plasmonic_quality_−ε1/ε2_at_633_nm": 0.01, "colour_CIELAB": {"L*": 80, "a*": 2, "b*": 1, "C*": 3}, "sunlight_absorbed_by_an_opaque_piece_percent": 38, "daylight_through_a_10_nm_film_percent": 19, "width_of_hyperbolic_range_eV": 0.0, "absorption_of_a_small_sphere_in_water_um2_per_um3": {"400 to 700 nm": 11, "700 to 1350 nm": 4.6}, "mean_interband_ε2_from_800_to_2500_nm": 47}, "structure": {"cell": {"a": 5.244, "b": 5.258, "c": 10.554}, "sites": [["Nb", "2i", 0.2452, 0, 0], ["Nb", "2j", 0.262, 0, 0.5], ["Nb", "2r", 0, 0.5, 0.1266], ["Nb", "2r", 0, 0.5, 0.3809], ["Nb", "4v", 0.5, 0.2584, 0.2629], ["In", "1f", 0.5, 0.5, 0], ["In", "2q", 0, 0, 0.2507], ["Si", "1h", 0.5, 0.5, 0.5]], "relaxed_in": "r²SCAN", "starting_structure": "a guess, made by putting other elements into a structure that a learned potential had relaxed, and scaling its cell"}, "ground_state": {"method": "r²SCAN", "program": "dft", "energy_above_hull_meV_per_atom": 55, "magnetic_order": "none"}, "notes_on_the_results": {"notes": ["The free electrons' plasma energy is 3.06 eV (3.2 along a, 3.1 along b and 2.9 along c). The mean ε₁ first rises through zero at 1.77 eV, but with an ε₂ of 26 that is too damped to count as a plasmon. The lowest zero that is sharp, or has little loss, is the plasmon at 18.92 eV.", "The mean ε₂ of the transitions between bands is already over 1 at 0.3 eV, the lowest energy that is looked at, so no onset is given. A clear window, in which it stays under 1 just above the plasmon, is looked for only where the plasmon lies under 5 eV.", "At 633 nm, by axis, ε is 0.40 + 27i along a, −0.22 + 27i along b and −0.91 + 26i along c.", "The absorption of a small sphere of it in water has no strong, clear peak between 0.5 and 5 eV, but rises to 53 μm² per μm³ by 5 eV. The sphere's plasmon needs ε₁ near −3.5 and a small ε₂.", "From 2.65 eV to 2.88 eV, ε₁ is negative for one polarisation and positive for another, and that is the widest of several such stretches. But to count as hyperbolic it has to be larger in size than ε₂ in both, and no such range is 0.05 eV wide. Within that stretch it comes nearest at 2.76 eV, where ε is −1.6 + 23i along a, 0.45 + 21i along b and 1.5 + 21i along c."]}, "run_times": {"this_property": ["r²SCAN single point with independent-particle optics (16 atoms, 196 k-points, 98-point k-mesh for the optics, 247 bands, k·p interpolation between the k-points): 8.2 min on 4 vCPUs (Intel Xeon)."]}}